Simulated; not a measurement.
{"formula": "LaPdPtIn2", "space_group": "P4/nmm", "property": "electric field gradients and quadrupole couplings", "method": {"name": "r²SCAN", "program": "our DFT code", "known_error": "In our tests on 74 crystals, 83 quadrupole couplings of various elements lay typically 10% from the measured ones, and within 25% four times in five, though small ones can be far off."}, "notes": ["The gradients are for atoms at rest. Vzz is the tensor's principal value of largest size. A coupling is the size of eQVzz/h, for the isotope's tabulated quadrupole moment Q (Stone, IAEA, INDC(NDS)-0833, 2021). A site's number counts its element's sites in the structure's order. The gradients are calculated with harder PAW data than usual, which can change the gradients at elements other than Pt by about a tenth.", "Spin–orbit coupling is left out, which can move the gradients at and beside Pt and In. In our tests it moved some heavy elements' by next to nothing, and Bi's in Bi₂Se₃ by over half.", "The gradient at Pd and Pt is what is left of large parts that cancel. In our repeats of gradients over 0.3 × 10²¹ V/m² that passed our other checks, our DFT code's and VASP's sizes differed by over a quarter at 3 of 36 sites of Pd and 12 of 55 of Pt."], "caution": "Some of these results are doubtful; see the notes after them.", "structure": {"origin_choice": 2, "cell": {"a": 4.598, "c": 10.809}, "sites": [["La", "2c", 0.25, 0.25, 0.249], ["Pd", "2a", 0.75, 0.25, 0], ["Pt", "2c", 0.25, 0.25, 0.6365], ["In", "2b", 0.75, 0.25, 0.5], ["In", "2c", 0.25, 0.25, 0.8786]], "relaxed_in": "r²SCAN", "starting_structure": "a guess, made by putting other elements into a known structure and scaling its cell"}, "values": {"sites": {"La": {"Vzz_1e21_V_per_m2": 5.68, "asymmetry": 0.0, "isotope": "139La", "quadrupole_coupling_size_MHz": 28.3, "highest_NQR_line_MHz": 6.07}, "Pd": {"Vzz_1e21_V_per_m2": 5.48, "asymmetry": 0.0, "isotope": "105Pd", "quadrupole_coupling_size_MHz": 87.5, "highest_NQR_line_MHz": 26.3}, "In1": {"Vzz_1e21_V_per_m2": -3.12, "asymmetry": 0.0, "isotope": "115In", "quadrupole_coupling_size_MHz": 58.2, "highest_NQR_line_MHz": 9.7}, "In2": {"Vzz_1e21_V_per_m2": -5.74, "asymmetry": 0.0, "isotope": "115In", "quadrupole_coupling_size_MHz": 107, "highest_NQR_line_MHz": 17.9}}}, "ground_state": {"method": "r²SCAN", "program": "our DFT code", "energy_above_hull_meV_per_atom": 56, "magnetic_order": "none"}, "notes_on_the_results": {"notes": ["At Pt, a coarser mesh of k-points changes the gradient by 13%.", "By Löwdin's projections, Pt's d orbitals hold 9.09 electrons, and dxy + dx²−y² − (dxz + dyz)/2 − dz² is −0.02, with z along the axis of Vzz. These counts move charge from anions to cations, so they compare only between sites with like neighbours, and to about 0.03 electron. A positive imbalance makes Vzz more positive, but uneven p orbitals, which aren't counted, often outweigh it.", "At La, Pd, In1 and In2, a coarser mesh of k-points may change the gradient by up to a quarter, or by 0.04 × 10²¹ V/m² where it is small."]}, "run_times": {"this_property": ["Our DFT code, r²SCAN single point with electric field gradients (10 atoms, 1,690 k-points, 800 eV cutoff): 98 s on 16 vCPUs (Intel Xeon).", "Our DFT code, r²SCAN single point with electric field gradients (10 atoms, 784 k-points, 800 eV cutoff): 3.9 min on 4 vCPUs (Intel Xeon).", "Our DFT code, r²SCAN single point (10 atoms, 384 k-points): 39 s on 4 vCPUs (Intel Xeon).", "Together these used 44 vCPU-minutes."]}}